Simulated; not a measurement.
{"formula": "PdPt7Ge2Bi2", "space_group": "I4/mmm", "property": "orbital make-up of the electronic states", "method": {"name": "r²SCAN, with Löwdin's projections of the states", "program": "our DFT code", "known_error": "In our tests on 61 crystals, our DFT code and VASP agreed within 0.05 eV on a centre and 1 point on a share nine times in ten, but another choice of orbitals often changes a share by 10 to 60% of itself, and typically moves a centre by 0.1 eV, or by 0.3 for an early metal's d and 0.7 for a metal's p."}, "notes": ["Our DFT code projects the states on free atoms' orbitals, made orthogonal by Löwdin's method, and our own script averages over energy, so counts and shares are approximate.", "A shell's centre is the mean energy of the middle 80% of its filled states, over all its element's atoms, and its marks are the means around their 10% and 90% points. Its count includes its share of the bonds, so a formally empty shell has one too.", "Energies are from the Fermi level, and states are counted down to −12 eV, or −17 for Ge 4s, Ge 4p, Bi 6s and Bi 6p. A shell may have gaps between its marks, so its centre is a mean and needn't be a level. Weight in a distant band can pull a mark far out, and the centre too.", "Densities of states are of both spins, and are converged to about 5%, except beside narrow peaks and in dips. Those at the Fermi level are averaged over about 0.1 eV, so beside a steep edge they take in its tail.", "The rest of the states lies in shells that aren't named, such as most elements' outer s, or in no orbital, as between the atoms. Most metals' empty p shells aren't projected on, so their neighbours' counts and shares take in part of that weight.", "These states are calculated without spin–orbit coupling, which would split Bi 6p and Pt 5d."], "values": {"filled_shells": {"Pd 4d": {"electrons_per_atom": 9.2, "centre_eV": -2.81, "lower_mark_eV": -5.3, "upper_mark_eV": -0.6}, "Pt 5d": {"electrons_per_atom": 9.0, "centre_eV": -3.28, "lower_mark_eV": -5.5, "upper_mark_eV": -1.0}, "Ge 4s": {"electrons_per_atom": 1.5, "centre_eV": -8.81, "lower_mark_eV": -10.5, "upper_mark_eV": -2.5}, "Ge 4p": {"electrons_per_atom": 2.5, "centre_eV": -3.85, "lower_mark_eV": -6.4, "upper_mark_eV": -1.0}, "Bi 6s": {"electrons_per_atom": 1.8, "centre_eV": -11.1, "lower_mark_eV": -12.6, "upper_mark_eV": -4.5}, "Bi 6p": {"electrons_per_atom": 3.0, "centre_eV": -3.59, "lower_mark_eV": -6.4, "upper_mark_eV": -0.7}}, "states_at_the_fermi_level_per_eV_per_atom": 0.5, "mean_states_per_eV_per_atom_in_ranges_from_the_fermi_level": {"−1.5 to 0 eV": 0.85, "−0.3 to 0 eV": 0.55, "0 to 0.3 eV": 0.49, "0 to 1.5 eV": 0.41}, "shares_at_the_fermi_level_percent": {"Pt 5d": 49, "Bi 6p": 15, "Pd 4d": 12, "Ge 4p": 9, "Bi 6s": 2, "Ge 4s": 2, "the rest": 12}, "states_at_the_fermi_level_per_eV_per_atom_of_its_element": {"Pd 4d": 0.72, "Pt 5d": 0.42, "Ge 4s": 0.045, "Ge 4p": 0.26, "Bi 6s": 0.057, "Bi 6p": 0.46}}, "structure": {"cell": {"a": 3.922, "c": 30.511}, "sites": [["Pd", "2a", 0, 0, 0], ["Pt", "2b", 0, 0, 0.5], ["Pt", "4e", 0, 0, 0.3039], ["Pt", "8g", 0, 0.5, 0.0669], ["Ge", "4e", 0, 0, 0.3833], ["Bi", "4e", 0, 0, 0.2108]], "relaxed_in": "r²SCAN", "starting_structure": "a calculated one from the Alexandria database"}, "ground_state": {"method": "r²SCAN", "program": "our DFT code", "energy_above_hull_meV_per_atom": 77, "magnetic_order": "none"}, "notes_on_the_results": {"notes": ["Within 1.5 eV of the Fermi level the density of states, per eV and atom and averaged over about 0.1 eV, is highest (1.24) at −0.55 eV. Within 1.5 eV of the Fermi level it is lowest (0.31) at the upper end of that range."]}, "run_times": {"this_property": ["Our DFT code, r²SCAN single point with density of states (12 atoms, 9×9×9 k-mesh, 17×17×17 k-mesh for the density of states): 44 s on 16 vCPUs (AMD EPYC)."]}}